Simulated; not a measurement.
{"formula": "AgAsSe2", "space_group": "R-3m", "property": "refractive index and optical absorption", "method": {"name": "r²SCAN by independent particles, moved to HSE06's gap, without excitons, local fields, phonons or spin–orbit coupling", "program": "dft", "known_error": "In our tests on 54 crystals with direct gaps over 1.2 eV, it missed the refractive index measured below the gap by 3% on average, while Abbe numbers were about a quarter too high, and absorption near the edge was often only half the measured."}, "notes": ["The onsets share the error of HSE06's gap. In our tests on 80 compounds of Cu or Ag, HSE06 missed the measured gap by 0.35 eV on average, and was usually too narrow.", "Coordinates of k are in the reciprocal axes of the conventional cell.", "The remaining notes are on the crystal's structure and ground state.", "A real form can lie above another if it is made at high pressure or temperature. DFT can also misrank two forms, as r²SCAN puts rutile above anatase, and hcp Co above bcc.", "r²SCAN puts Cu's and Ag's filled d levels too high, so such a compound's gap is typically 0.6 to 1.1 eV too narrow, and can close."], "caution": "Some of these results are doubtful; see the notes after them.", "values": {"refractive_index_at_long_wavelengths": 5.12, "electronic_permittivity": 26.2, "refractive_index_at_589_nm": 6.54, "refractive_index_at_589_nm_by_polarisation": {"across c": 6.73, "along c": 6.63}, "birefringence_at_long_wavelengths": 0.741, "birefringence_at_589_nm": 0.099, "abbe_number": null, "onset_of_direct_absorption_at_1_per_μm_eV": 1.23, "onset_above_band_gap_eV": 0.85, "onset_of_direct_absorption_at_10_per_μm_eV": 1.44, "direct_absorption_at_589_nm_per_μm": 72, "efficiency_of_an_ideal_solar_cell_0.5_μm_thick_by_direct_absorption_percent": 4.3}, "structure": {"cell": {"a": 3.892, "c": 19.619}, "sites": [["Ag", "3a", 0, 0, 0], ["As", "3b", 0, 0, 0.5], ["Se", "6c", 0, 0, 0.2454]], "relaxed_in": "r²SCAN", "starting_structure": "a measured one from the Crystallography Open Database"}, "ground_state": {"method": "r²SCAN", "program": "dft", "energy_above_hull_meV_per_atom": 69, "magnetic_order": "none"}, "notes_on_the_results": {"notes": ["Every transition is moved up by 0.29 eV, which makes the least direct gap 1.23 eV, as in HSE06. The band gap in HSE06 is 0.38 eV, and without phonons nothing is absorbed between the two.", "The transition across r²SCAN's least direct gap, at a point near k = (0, 0.18, 0.19), is allowed: its Kane energy 2|p|²/m is 2.6 eV, as a mean over polarisations (3.9 across c and 0.00 along c).", "Some polarisation reaches 1 per μm at 1.23 eV, and at 1.38 eV all of them do, a spread of 0.15 eV. By axis, it is first reached at 1.23 eV across c and 1.38 eV along c.", "Up to 8 eV, the mean ε₂, smoothed, has peaks of 56 at 2.7 eV and 3.1 at 7.1 eV.", "Light of 589 nm lies above the direct gap, so the index there is the real part of a complex one, which we haven't tested and which can change fast with the wavelength. The mean index doesn't rise from 656 nm to 486, where it is 7.39 and 5.85, so it has no Abbe number.", "Sunlight (AM1.5G) offers 67.2 mA/cm² above the band gap of 0.38 eV, of which a film 500 nm thick on a mirror, with no reflection at its front, absorbs 38.3. With only the radiative loss of a perfect absorber with that gap, a film's efficiency would be 4.3%. That counts only direct absorption. With so indirect a gap a real film also absorbs with a phonon's help, as silicon does, and could be far more efficient.", "The remaining notes are on the crystal's structure and ground state.", "The crystal lies 69 meV per atom above another structure of this formula, one built by analogy with a form of AgAsS₂, in space group R-3."]}, "run_times": {"this_property": ["HSE06 single point with band energies (4 atoms, 196 k-points, bands at 8 k-points): 31 s on 16 vCPUs (AMD EPYC).", "HSE06 single point (4 atoms, 196 k-points): 22 s on 16 vCPUs (Intel Xeon).", "r²SCAN single point with independent-particle optics, 2 runs (4 atoms, 392 k-points): 8 s (1 k-point for the optics, 7 empty bands) and 2.2 min (17 empty bands) on 4 vCPUs (Intel Xeon).", "Together these used 23 vCPU-minutes."]}}